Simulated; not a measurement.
{"formula": "Na5MnO4", "space_group": "Pmn2_1", "property": "lattice thermal conductivity", "of": {"temperature_K": 300}, "method": {"name": "the phonons' Boltzmann equation with three-phonon, four-phonon and isotope scattering but none by spins, and wave-like tunnelling between branches, on forces from r²SCAN+U", "program": "The DFT code, phono3py 4.13 and FourPhonon 1.3, with our own scripts for the force constants", "known_error": "In our test of r²SCAN near 300 K on 7 crystals with such strongly damped phonons, it was typically a factor of 1.4 from the measured value, and mostly too low. None of those was a metal or a magnet, or held hydrogen."}, "notes": ["The crystal is taken as perfectly ordered, and any mixing of its elements on one kind of site, as in a solid solution, would usually lower the conductivity, and greatly if their masses differ widely.", "The conductivity is a mean over directions, for the perfect lattice as it is at 0 K, whether or not that survives to this temperature.", "The force constants were fitted to the forces in 36 randomly displaced supercells, with Born charges found by perturbation theory with PBEsol+U, on the crystal as relaxed in that, with a U of 3.9 eV on Mn.", "The forces are those of the antiferromagnetic state that was calculated, at 0 K. Heat that the spins carry is left out, and so is their scattering of phonons. That scattering would lower the lattice's part, above all where the spins are disordered. In our test at 300 K, MnF₂, MnO and MnTe, and NiO and Fe₂O₃ with a U, came out at 0.7 to 1.4 times their measured conductivities, but Cr₂O₃ at 3.4 times.", "The strongest bonds set the cubic forces' share, which says little of a loosely held atom.", "The carriers' medians are weighted by the heat that each mode carries, and that of the free path needn't be the product of the other two. These medians follow whichever modes still carry the heat, so more scattering can raise them.", "Branches are counted from the lowest at each wavevector.", "The phonons' mesh has 441 wavevectors, and a listed mode's share of the heat is that of all its equivalent wavevectors together. The modes nearest Γ also stand for the longer waves that the mesh misses, so their shares, and those of the lowest frequencies, depend on the mesh.", "Tunnelling between branches is in the conductivity, and is left out of the shares of the heat and of the medians.", "An element's sites are numbered in the order in which the structure lists them.", "The heat capacity and the diffusivity too are the vibrations' alone.", "Wavevectors q are in the reciprocal axes of the conventional cell.", "The remaining notes are on the crystal's structure and ground state.", "In our tests on oxides, the gap in r²SCAN with a U missed measured ones by 0.5 eV on average, and was about as often too wide as too narrow.", "r²SCAN+U can choose the wrong magnetic order, or give one to a crystal that really has none."], "caution": "Some of these results are doubtful; see the notes after them.", "values": {"conductivity_W_per_m_K": 2.1, "conductivity_by_axis_W_per_m_K": {"a": 2.4, "b": 1.9, "c": 1.9}, "isotopically_pure_conductivity_W_per_m_K": 2.1, "conductivity_in_100_nm_grains_W_per_m_K": 1.7, "conductivity_by_axis_within_one_100_nm_grain_W_per_m_K": {"a": 2.0, "b": 1.6, "c": 1.6}, "frequency_below_which_heat_is_carried_in_100_nm_grains_cm-1": {"50%": 57, "90%": 224}, "percent_of_heat_by_the_lowest_three_branches_in_100_nm_grains": 70, "lattice_thermal_diffusivity_mm2_per_s": 0.79, "isochoric_heat_capacity_MJ_per_m3_K": 2.64, "heat_carriers": {"median_free_path_nm": 24, "median_speed_km_per_s": 3.1, "median_lifetime_ps": 5.8, "percent_of_heat_capacity_that_carries_half_the_heat": 0.34}, "frequency_below_which_heat_is_carried_cm-1": {"50%": 48, "90%": 191}, "percent_of_heat_by_frequency_cm-1": {"0 to 50": 52, "50 to 100": 29, "100 to 150": 5, "150 to 200": 4, "200 to 250": 3, "250 to 300": 2, "over 300": 4}, "percent_of_heat_by_branch": {"1": 29, "2": 28, "3": 21, "4": 3, "5": 1, "6": 1, "7 to 60": 18}, "modes_that_carry_the_most_heat": [{"branch": 3, "at": "q = (0, 1/7, 0)", "equivalent_wavevectors": 2, "frequency_cm-1": 48, "speed_km_per_s": 5.9, "lifetime_ps": 10, "percent_of_heat": 3.6}, {"branch": 1, "at": "q = (1/7, 0, 0)", "equivalent_wavevectors": 2, "frequency_cm-1": 21, "speed_km_per_s": 3.4, "lifetime_ps": 41, "percent_of_heat": 3.5}, {"branch": 2, "at": "q = (1/7, 0, 0)", "equivalent_wavevectors": 2, "frequency_cm-1": 22, "speed_km_per_s": 3.6, "lifetime_ps": 34, "percent_of_heat": 3.3}, {"branch": 3, "at": "q = (0, 0, 1/9)", "equivalent_wavevectors": 2, "frequency_cm-1": 35, "speed_km_per_s": 5.4, "lifetime_ps": 14, "percent_of_heat": 3.3}, {"branch": 3, "at": "q = (1/7, 0, 0)", "equivalent_wavevectors": 2, "frequency_cm-1": 38, "speed_km_per_s": 6.0, "lifetime_ps": 12, "percent_of_heat": 3.1}, {"branch": 1, "at": "q = (1/7, 1/7, 1/9)", "equivalent_wavevectors": 8, "frequency_cm-1": 37, "speed_km_per_s": 3.1, "lifetime_ps": 11, "percent_of_heat": 2.9}, {"branch": 2, "at": "q = (0, 0, 1/9)", "equivalent_wavevectors": 2, "frequency_cm-1": 22, "speed_km_per_s": 3.4, "lifetime_ps": 31, "percent_of_heat": 2.8}, {"branch": 2, "at": "q = (0, 1/7, 0)", "equivalent_wavevectors": 2, "frequency_cm-1": 28, "speed_km_per_s": 3.3, "lifetime_ps": 24, "percent_of_heat": 2.8}], "heat_capacity_weighted_anharmonic_linewidth_percent_of_frequency": 4.8, "cubic_forces_at_classical_thermal_displacements_percent_of_harmonic": 23, "four_phonon_percent_of_heat_carrying_phonons_scattering": 15, "tunnelling_percent_of_conductivity": 28}, "structure": {"cell": {"a": 7.74, "b": 5.981, "c": 5.775}, "sites": [["Na", "2a", 0, 0.1779, 0], ["Na", "4b", 0.1781, 0.5715, 0.3024], ["Na", "4b", 0.1988, 0.1063, 0.4922], ["Mn", "2a", 0, 0.6728, 0.7441], ["O", "2a", 0, 0.3744, 0.6226], ["O", "2a", 0, 0.7865, 0.0504], ["O", "4b", 0.2253, 0.7567, 0.6446]], "relaxed_in": "r²SCAN+U (U = 1.7 eV on Mn)", "starting_structure": "a calculated one from the Materials Project"}, "ground_state": {"method": "r²SCAN+U", "program": "dft", "energy_above_hull_meV_per_atom": 21, "magnetic_order": "antiferromagnetic"}, "notes_on_the_results": {"notes": ["The conductivity would be 15% higher without four-phonon scattering, and unchanged in the relaxation-time approximation.", "Our own correction for the longest sound waves, which phono3py's mesh samples poorly, gives 14% of the conductivity.", "The grains' walls are taken to scatter every phonon. The conductivity in grains includes 0.59 W/(m K) of tunnelling, which was calculated again with the walls' scattering added to the modes' widths. The values by axis within one grain include tunnelling.", "Tunnelling isn't calculated again for the mean values without four-phonon scattering and with one isotope of each element, but is held at 0.59 W/(m K).", "By the fitted force constants, the lowest optical mode at Γ is 77 cm⁻¹, with 96% of its kinetic energy on Na (49% on Na3 and 46% on Na2); and the lowest mode of the waves that double the cell, at q = (0, 1/2, 0), is 56 cm⁻¹, with 72% of its kinetic energy on Na (43% on Na2 and 26% on Na3), 15% on O and 13% on Mn. A mode can be low because its atoms are heavy, so these shares needn't show which atom is held most loosely.", "At 300 K its phonons are strongly damped. Heat then also shifts their frequencies, which is left out, and can change the value by a third or more.", "A separate calculation of its harmonic spectrum, by frozen waves, found no imaginary mode at its own wavevectors."]}, "run_times": {"this_property": ["Drawing of randomly displaced supercells: 4 s on 4 vCPUs (AMD EPYC).", "r²SCAN+U single point, 40 runs (spin-polarised): from 55 s (120 atoms, 6 k-points) to 6.7 min (200 atoms, 12 k-points) on 16 vCPUs (AMD EPYC), summing to 79 min.", "PBEsol+U single point, 2 runs (40 atoms, 16 k-points, spin-polarised): 31 to 33 s each on 4 vCPUs (AMD EPYC).", "PBEsol+U single point (40 atoms, 80 k-points, spin-polarised): 30 s on 16 vCPUs (AMD EPYC).", "PBEsol+U search for the lowest filling of the orbitals (40 atoms, 6 k-points, spin-polarised, light settings): 25 s on 4 vCPUs (AMD EPYC).", "PBEsol+U relaxation (40 atoms, 16 k-points, spin-polarised, 5 steps): 19 s on 16 vCPUs (AMD EPYC).", "PBEsol+U single point with band energies, 3 runs (40 atoms, 80 k-points, spin-polarised): from 28 s (bands at 6 k-points) to 75 s (bands at 59 k-points) on 16 vCPUs (AMD EPYC), summing to 2.4 min.", "PBEsol+U DFPT permittivity and Born charges with their ground state (40 atoms, 36 k-points, further k-points of its own for the field's response, spin-polarised): 2.2 min on 16 vCPUs (AMD EPYC).", "phono3py and FourPhonon, phonon Boltzmann transport with three-phonon scattering and randomly sampled four-phonon processes, after a fit of force constants to given forces (20 atoms, 441 three-phonon q-points): 5.2 min on 16 vCPUs (AMD EPYC).", "Together these used 24 vCPU-hours."]}}